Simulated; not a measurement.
{"fragment": "Mo(N(CH3)2)", "formula": "MoC2H6N", "face": "β-Mo₂N(001)", "about": "Part of a network of reactions for the thermal atomic layer deposition of Mo2N on itself. The slab was cut from the crystal at rev-vdW-DF2's lattice (a = 4.244, c = 7.987 Å), and is 10.3 Å thick, with its lowest 67% of atoms held and Mo and N outermost. In rev-vdW-DF2 it had the lowest surface energy of 12 endings with the film's own formula, of 8 low-index faces that aren't polar, each in its smallest cell. In rev-vdW-DF2's tests of this slab with Cl, CO and an adatom, a finer k-mesh than the energies' moved an energy of adsorption by up to 0.03 eV (1.3%), a wider cell (where the site was the same) by 0.01 eV (0.4%), and more held layers by 0.01 eV (0.6%), where the percentages are of those energies' mean size. In rev-vdW-DF2 3.5% of the bulk crystal's phonon modes are imaginary, down to 125i cm⁻¹, so it may distort, though this slab didn't. By that functional's static energies this ending would take up more N wherever the film is stable, so a lone fragment here binds to a face that would probably be partly covered. Vibrations are taken on a rigid slab, so by the reduced mass the stretch of a bond to one of its N, other than H's, can be a quarter or more too low. The film is taken to be this form of the crystal, though it may grow in another, or be amorphous.", "method": "Plane-wave PAW DFT. rev-vdW-DF2 made the structures and vibrations, from starts that learned potentials proposed, and r²SCAN+rVV10, optB88-vdW and RPBE are single points on those structures. optB88-vdW is close kin to rev-vdW-DF2, so their agreement shows little, and RPBE has no dispersion, so it binds large fragments too weakly. A star marks what is adsorbed. Each fragment is alone in its cell on a clean face, where a film that grows is crowded and rough. Energies are electronic, with no zero-point energy unless they say so. The slab is Mo72N36, with its lowest 72 atoms held, in a cell of 1.08 nm² by 27.5 Å, with a dipole correction. Its k-mesh is 2×2 shifted for structures and 3×3 shifted for energies, which are extrapolated from a Gaussian smearing of 0.2 eV. Each energy had a search for lower electronic states. rev-vdW-DF2's also tested for a magnet, and the other methods have spin only where it found one. Free molecules and solids were relaxed in rev-vdW-DF2 too, in cells and meshes of their own, and each method has one cutoff for them and the slab. Atoms count as bonded within 1.22 times the sum of their covalent radii plus 0.1 Å, and hollows of different stacking aren't told apart. Wavenumbers are with the slab held still, so by the reduced mass the stretch of a bond to one of its atoms is too low, by up to about half where that atom is much the lighter.", "search": "The learned potential PET-MAD relaxed 112 starts, which were made by docking it at random sites. It then tried 64 changes to the lowest. Another learned potential relaxed 144 more starts. DFT relaxed 5 of the proposed structures.", "known_errors": ["Against 9 binding energies of H, O and small molecules on Ru, Rh and Ir, derived from measurements, the mean absolute error was 0.33 eV (29% of the mean size) in rev-vdW-DF2, 0.49 (43%) in r²SCAN+rVV10, 0.33 (29%) in optB88-vdW and 0.29 (25%) in RPBE. In rev-vdW-DF2, all of them were too strong. RPBE's error is mostly that of NH₃ and two alkanes, which it binds too weakly or not at all. In rev-vdW-DF2, 7 differences between them of over 0.2 eV (0.61 on average) were 25% off, and 100% had the right sign. So rev-vdW-DF2 missed our pass mark (0.2 eV and 25%, with differences under 50% off and 85% right in sign). Trends between faces are barely tested. No measured case had a halogen, a precursor or a large ligand, or was on Mo or a compound.", "In all 26 whole reactions that were checked against tabulated enthalpies (of metal halides, carbonyls and RuO₄), all four methods put the way from the gaseous precursor to the film too far uphill, by a mean 1.6 to 1.9 eV a molecule (47% to 57% of the mean size). Their spread doesn't show this error, and how it's shared among the steps is unknown.", "A random 75 early fragments were searched again, about three times as hard and from another seed. In rev-vdW-DF2 that found a state over 0.1 eV lower (3% of a mean formation energy) in 6 of them, by at most 0.8 eV. The larger ones among them had had about 50 to 65 starts on PET-MAD, where later ones have 112."], "formation_energy_eV": {"reaction": "Mo(solid) + 2 CH4(g) + NH3(g) → Mo(N(CH3)2)* + 2.5 H2(g)", "rev-vdW-DF2": 2.3, "r²SCAN+rVV10": 2.54, "optB88-vdW": 2.12, "RPBE": 3.6, "range": "1.48 eV, 56% of their mean size (0.42 eV without RPBE)", "signs": "agree"}, "in_rev-vdW-DF2": {"bonded": "Mo to 4 Mo; N to 1 Mo", "bonds_to_the_slab_Å": {"Mo1–Mo(s)": [2.28, 2.64, 2.84, 3.2], "N6–Mo(s)": [2.19]}, "own_bonds_Å": {"Mo1–N6": 2.12, "C2–N6": 1.48, "N6–C7": 1.47}, "bader_charge_e": -0.14, "bader_charges_e": {"Mo1": 0.35, "C2": 0.28, "N6": -1.09, "C7": 0.31}, "work_function_eV": {"clean": 4.15, "with_it": 3.59}, "d_band_centre_of_the_bonded_atoms_when_clean_eV": -0.3, "largest_move_of_a_slab_atom_Å": 0.18, "wavenumbers_cm-1": "81 91 103 159 171 214 218 257 275 297 450 497 889 1006 1057 1106 1114 1190 1371 1395 1412 1424 1432 1438 2871 2876 2917 2925 2978 3009", "poses_and_their_eV_above_it_on_the_structures_mesh": [["Mo to 4 Mo; N to 1 Mo", 0.0], ["Mo to 5 Mo and 1 N; N to 1 Mo", 0.03], ["Mo to 5 Mo", 0.05], ["Mo to 5 Mo and 1 N; N to 1 Mo", 0.05], ["Mo to 5 Mo; N to 1 Mo", 0.16]], "structure_Å": "Mo1 0.00 0.00 1.49; C2 -2.16 1.55 2.78; H3 -2.76 0.78 2.28; H4 -1.92 1.21 3.81; H5 -2.77 2.47 2.86; N6 -0.92 1.83 2.02; C7 -0.10 2.77 2.80; H8 0.88 2.91 2.33; H9 -0.59 3.76 2.85; H10 0.04 2.40 3.83; Mo(s) 1.76 2.01 -0.28; Mo(s) -1.20 -0.85 -0.25; Mo(s) 1.83 -0.81 -0.23; Mo(s) -1.07 2.06 -0.16"}, "run_times": ["a search for a fragment's poses with the learned potential PET-MAD (118 atoms): 909 s on 16 vCPUs (Intel Xeon).", "relaxations with a learned potential, and not DFT (118 atoms): 27 s on one shared H100.", "rev-vdW-DF2 relaxation of a slab, 6 runs (108 to 118 atoms): 56 to 651 s each on 16 vCPUs (AMD EPYC, Intel Xeon).", "rev-vdW-DF2 single point on a slab, with a search for lower electronic states, 4 runs (108 to 118 atoms): 31 to 1,487 s each on 16 vCPUs (AMD EPYC, Intel Xeon).", "r²SCAN+rVV10 single point on a slab, with a search for lower electronic states, 2 runs (108 to 118 atoms): 227 to 474 s each on 16 vCPUs (AMD EPYC, Intel Xeon).", "optB88-vdW single point on a slab, with a search for lower electronic states, 2 runs (108 to 118 atoms): 67 to 95 s each on 16 vCPUs (AMD EPYC, Intel Xeon).", "RPBE single point on a slab, with a search for lower electronic states, 2 runs (108 to 118 atoms): 110 to 122 s each on 16 vCPUs (Intel Xeon).", "rev-vdW-DF2 force constants of an adsorbate by finite differences in the DFT code, 2 runs (118 atoms): 723 to 810 s each on 16 vCPUs (AMD EPYC)."]}